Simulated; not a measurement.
{"formula": "HfCo5", "space_group": "P6/mmm", "property": "plasma frequency and Fermi velocity", "method": {"name": "r²SCAN", "program": "The DFT code and BoltzTraP2 26.3.1", "known_error": "In our tests on 28 metals, its plasma frequencies missed the measured ones by 13% in the median and were mostly too high, most of all in the magnets Fe and FeSn, at 1.7 and 2.6 times the measured."}, "notes": ["BoltzTraP2 interpolated the bands from 504 irreducible k-points. The sums over the Fermi surface are at 300 K, without spin–orbit coupling. The plasma frequency is Drude's, unscreened. All electrons are taken to have one mean free path λ, which isn't calculated. Correlations that make electrons heavier are left out.", "These are the figures of the magnetic order that is given, and can change much with that order.", "The remaining notes are on the crystal's structure and ground state.", "r²SCAN puts the magnetic metals Cr, Fe and Co too low in energy beside many of their compounds, so one that has been made can seem unstable, most of all where that element is among its competing phases.", "r²SCAN can give a metal moments that are too large, or that the real one lacks, and can choose the wrong order."], "caution": "The crystal's structure or ground state is in some doubt; see the notes after the results.", "values": {"plasma_frequency_eV": 4.15, "rms_fermi_velocity_1e5_m_per_s": 2.8, "resistivity_times_mean_free_path_1e-16_ohm_m2": 10.6, "lowest_plasma_frequency_eV": 3.88, "highest_plasma_frequency_eV": 4.63, "resistivity_times_mean_free_path_along_best_axis_1e-16_ohm_m2": 10.5, "resistivity_times_mean_free_path_along_worst_axis_1e-16_ohm_m2": 11.0, "spin_polarisation_of_current_percent": 48}, "structure": {"cell": {"a": 4.728, "c": 3.953}, "sites": [["Hf", "1a", 0, 0, 0], ["Co", "2c", "1/3", "2/3", 0], ["Co", "3g", 0.5, 0, 0.5]], "relaxed_in": "r²SCAN", "starting_structure": "a calculated one from the Alexandria database"}, "ground_state": {"method": "r²SCAN", "program": "dft", "energy_above_hull_meV_per_atom": 90, "magnetic_order": "ferromagnetic"}, "notes_on_the_results": {"notes": ["The plasma frequency is 3.88 eV in the ab plane and 4.63 along c, with a root mean square of 4.15.", "The resistivity times λ is 10.5 × 10⁻¹⁶ Ω m² in the ab plane and 11.0 along c, with a harmonic mean of 10.6.", "The mean plasma frequency is 3.57 eV for the majority spin and 2.12 eV for the minority spin, which add in squares. In these sums the two spins have 0.20 and 0.87 states per eV and atom, with root-mean-square velocities of 5.51 and 1.59 × 10⁵ m/s. With one relaxation time, the current's spin polarisation is 48%, in favour of the majority spin.", "The remaining notes are on the crystal's structure and ground state.", "Another structure of this formula, one built by analogy in space group F-43m, lies 44 meV per atom below the crystal."]}, "run_times": {"this_property": ["r²SCAN single point with band energies (6 atoms, 1,573 k-points, bands at 98 k-points, spin-polarised): 44 s on 4 vCPUs (Intel Xeon).", "r²SCAN single point with band energies, 4 runs (6 atoms, 1,573 k-points, spin-polarised): from 18 s (bands at 216 k-points) to 40 s (bands at 504 k-points) on 16 vCPUs (Intel Xeon), summing to 1.7 min.", "BoltzTraP2, band interpolation and Boltzmann transport, 3 runs (6 atoms, 14 bands): from 11 s (98 irreducible k-points) to 11 s (504 irreducible k-points) on 4 vCPUs (AMD EPYC), summing to 33 s.", "Together these used 33 vCPU-minutes."]}}